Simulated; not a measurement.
{"formula": "Ba3Sr2Mg3", "space_group": "Immm", "property": "orbital make-up of the electronic states", "method": {"name": "r²SCAN, with Löwdin's projections of the states", "program": "our DFT code", "known_error": "In our tests on 61 crystals, our DFT code and VASP agreed within 0.05 eV on a centre and 1 point on a share nine times in ten, but another choice of orbitals often changes a share by 10 to 60% of itself, and typically moves a centre by 0.1 eV, or by 0.3 for an early metal's d and 0.7 for a metal's p."}, "notes": ["Our DFT code projects the states on free atoms' orbitals, made orthogonal by Löwdin's method, and our own script averages over energy, so counts and shares are approximate."], "caution": "Some of these results are doubtful; see the notes after them.", "structure": {"cell": {"a": 4.369, "b": 6.423, "c": 26.222}, "sites": [["Ba", "2a", 0, 0, 0], ["Ba", "4j", 0.5, 0, 0.3814], ["Sr", "4i", 0, 0, 0.2277], ["Mg", "2c", 0.5, 0.5, 0], ["Mg", "4j", 0.5, 0, 0.1174]], "relaxed_in": "r²SCAN", "starting_structure": "a calculated one from the Alexandria database"}, "values": {"filled_shells": null, "shares_at_the_fermi_level_percent": null}, "ground_state": {"method": "r²SCAN", "program": "our DFT code", "energy_above_hull_meV_per_atom": 42, "magnetic_order": "ferrimagnetic"}, "notes_on_the_results": {"notes": ["A run for this analysis departs from the ground state's: a moment differs by 0.16 μB. So one of the two isn't converged, or they are in different states. For that reason its figures, which follow, don't count as the crystal's values. Filled states per atom, of the shells that this analysis covers, with their centre, and in brackets their mean energies around the 10% and the 90% mark: Ba 5p, 6.0 electrons at −14.38 eV (−14.51 to −14.24). Energies are from the Fermi level, and states are counted down to −17 eV. A shell may have gaps between its marks, and a little weight in a distant band can pull either one far out.", "A run for this analysis departs from the ground state's: a moment differs by 0.16 μB. So one of the two isn't converged, or they are in different states. For that reason its figures, which follow, don't count as the crystal's values. States at the Fermi level, per eV and per atom of each element: Ba 5d 0.747 and Sr 4d 0.763. So the states there are 43% Ba 5d, 29% Sr 4d and 28% in other orbitals. The d shells of Ba and Sr are wide enough to take in part of their neighbours' states, so their shares can be too high. All the states, of both spins, per eV and atom: 0.650 at the Fermi level. Below it they average 1.042 over 0.3 eV and 0.738 over 1.5 eV, and above it 1.038 and 0.961. Within 1.5 eV of the Fermi level, and averaged over about 0.1 eV, that density is highest (1.57) at +0.45 eV, and stays above half of that from +0.03 to +0.83 eV. It is lowest (0.32) at the lower end of that range.", "The remaining notes are on the crystal's structure and ground state.", "DFT often gives a metal weak moments that the real one lacks, so this one's may not be real."]}, "run_times": {"this_property": ["Our DFT code, r²SCAN single point with density of states, 8 runs (8 atoms, 15×15×15 k-mesh for the density of states, spin-polarised): from 2.7 min (8×8×8 k-mesh) to 11 min (13×13×13 k-mesh) on 16 vCPUs (AMD EPYC), summing to 44 min.", "Of these, the runs added for the analysis of the shells (methods run: r²SCAN) used 5.5 vCPU-hours.", "Of these, the runs added for the analysis of the Fermi level (methods run: r²SCAN) used 6.1 vCPU-hours.", "A calculation may also rest on runs that weren't added for it."]}}